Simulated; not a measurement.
{"formula": "BaZrO3", "space_group": "Imma", "property": "Seebeck coefficient against doping and temperature", "of": {"carriers": "electrons"}, "method": {"name": "Boltzmann equation at a constant relaxation time, on HSE06's bands with spin–orbit coupling, as our own script fitted them to its levels and r²SCAN's", "program": "The DFT code and BoltzTraP2 26.3.1", "known_error": "In our only tests with gaps over 1 eV in r²SCAN, on three oxides and TiCoSb, whose gaps reach 2.2 eV, it fell short of all 14 measured coefficients, typically by a third."}, "notes": ["BoltzTraP2 interpolated the bands from 352 k-points that symmetry leaves distinct, and misses further points near the edges by about 1 meV.", "Each mass is that of one parabolic band with as many electrons and the same conductivity or Seebeck coefficient.", "The values without an axis are for grains of all orientations side by side.", "While one sign of carrier conducts, the coefficient depends on how the relaxation time changes with energy, and not on its length. The second set of values has scattering in proportion to the density of states, which in doped crystals missed measurements by more, nearly always falling short, and sometimes had the wrong sign.", "Doping only moves the Fermi level in the static crystal's bands, which is crude at 10²¹ per cm³. Phonon drag and polarons are left out, and whether the crystal can be so doped or so heated isn't calculated.", "The remaining notes are on the crystal's structure and ground state.", "The gap in r²SCAN is typically 20 to 30% too narrow, by our tests."], "caution": "Some of these results are doubtful; see the notes after them.", "values": {"net_doping_per_cm3": [1e+18, 1e+19, 1e+20, 1e+21], "seebeck_coefficient_microvolt_per_K": {"300 K": [-518, -323, -153, -48], "600 K": [-627, -430, -241, -92], "900 K": [-689, -491, -297, -129]}, "seebeck_coefficient_with_scattering_by_density_of_states_microvolt_per_K": {"300 K": [-444, -252, -98, -25], "600 K": [-555, -358, -177, -52], "900 K": [-618, -421, -231, -81]}, "seebeck_coefficient_by_axis_microvolt_per_K": {"a": {"300 K": [-517, -322, -152, -47], "600 K": [-627, -429, -240, -92], "900 K": [-688, -490, -296, -128]}, "b": {"300 K": [-519, -324, -154, -48], "600 K": [-628, -431, -242, -92], "900 K": [-690, -492, -298, -129]}, "c": {"300 K": [-517, -322, -152, -47], "600 K": [-626, -429, -240, -92], "900 K": [-688, -490, -296, -129]}}, "conductivity_over_relaxation_time_1e18_per_ohm_m_s": {"300 K": [0.047, 0.47, 4.7, 47], "600 K": [0.047, 0.47, 4.7, 46], "900 K": [0.047, 0.47, 4.6, 46]}, "conductivity_over_relaxation_time_by_axis_1e18_per_ohm_m_s": {"a": {"300 K": [0.048, 0.48, 4.7, 47], "600 K": [0.047, 0.47, 4.7, 46], "900 K": [0.047, 0.47, 4.7, 46]}, "b": {"300 K": [0.046, 0.46, 4.6, 46], "600 K": [0.046, 0.46, 4.6, 46], "900 K": [0.046, 0.46, 4.6, 45]}, "c": {"300 K": [0.048, 0.48, 4.7, 47], "600 K": [0.047, 0.47, 4.7, 46], "900 K": [0.047, 0.47, 4.7, 46]}}, "fermi_level_above_the_conduction_band_bottom_eV": {"300 K": [-0.08, -0.02, 0.06, 0.26], "600 K": [-0.23, -0.11, 0.02, 0.25], "900 K": [-0.4, -0.23, -0.04, 0.23]}, "conductivity_mass_in_electron_masses": {"300 K": [0.6, 0.6, 0.6, 0.6], "600 K": [0.6, 0.6, 0.6, 0.61], "900 K": [0.61, 0.61, 0.61, 0.62]}, "seebeck_mass_in_electron_masses": {"300 K": [1.2, 1.2, 1.3, 1.6], "600 K": [1.4, 1.4, 1.5, 1.6], "900 K": [1.5, 1.5, 1.5, 1.6]}, "highest_power_factor_over_relaxation_time_1e10_W_per_m_K2_s": {"300 K": 12, "600 K": 39, "900 K": 75}, "doping_at_that_power_factor_per_cm3": {"300 K": 3e+20, "600 K": 7e+20, "900 K": 1e+21}, "seebeck_coefficient_at_that_power_factor_microvolt_per_K": {"300 K": -96, "600 K": -107, "900 K": -129}, "with_a_coefficient_of_at_least_100_microvolt_per_K": {"highest_power_factor_over_relaxation_time_1e10_W_per_m_K2_s": {"300 K": 12}, "doping_at_that_power_factor_per_cm3": {"300 K": 3e+20}, "seebeck_coefficient_at_that_power_factor_microvolt_per_K": {"300 K": -100}}, "gap_of_these_bands_eV": 4.67}, "structure": {"cell": {"a": 5.946, "b": 8.408, "c": 5.947}, "sites": [["Ba", "4e", 0, 0.25, 0.5], ["Zr", "4a", 0, 0, 0], ["O", "4e", 0, 0.25, 0.0098], ["O", "8g", 0.25, 0.5049, 0.25]], "relaxed_in": "r²SCAN", "starting_structure": "a calculated one from the Open Quantum Materials Database"}, "ground_state": {"method": "r²SCAN", "program": "dft", "energy_above_hull_meV_per_atom": 0, "magnetic_order": "none"}, "notes_on_the_results": {"notes": ["The bands are r²SCAN's, corrected by a fit to HSE06's own levels at 56 k-points. Near the edges the fit misses a point that is left out of it by about 2 meV, on average.", "The bands have a gap of 4.67 eV, against a gap of 3.71 eV in r²SCAN with spin–orbit coupling.", "Within 0.3 eV of their bottom, the conduction bands have minima at Γ (one valley, shared by 2 bands) and at Γ (one valley, 0.08 eV higher).", "The highest power factor is sought among the dopings of 10¹⁷ to 10²¹ per cm³ that give the coefficient the carriers' own sign, and leave the Fermi level within 0.5 eV of the gap. At 900 K it is still rising at one of those limits. At 300 K its coefficient is under 100 μV/K in size, so the carriers' own conduction of heat would leave a poor thermoelectric.", "The remaining notes are on the crystal's structure and ground state.", "The crystal's relaxation began in space group Pnma with 20 atoms in the primitive cell, and ended within 0.03 Å of the higher symmetry of space group Imma."]}, "run_times": {"this_property": ["r²SCAN+SOC single point with band energies, 4 runs (10 atoms, 4×4×4 k-mesh): from 13 s (bands at 58 k-points) to 21 s (bands at 108 k-points) on 16 vCPUs (AMD EPYC), summing to 70 s.", "r²SCAN+SOC single point with band energies, 2 runs (10 atoms, 4×4×4 k-mesh): 14 s (bands at 3 k-points) and 18 s (bands at 8 k-points) on 4 vCPUs (AMD EPYC).", "Gaussian-process model of a hybrid's correction to the bands, 3 runs: 2 to 3 s each on 4 vCPUs (Intel Xeon), summing to 7 s.", "HSE06+SOC single point with band energies, 2 runs (10 atoms, 3×3×3 k-mesh, light settings): 59 s (bands at 20 k-points) and 72 s (bands at 28 k-points) on 16 vCPUs (AMD EPYC).", "BoltzTraP2, band interpolation and Boltzmann transport (10 atoms, 12 bands, 352 irreducible k-points): 7 s on 4 vCPUs (Intel Xeon).", "BoltzTraP2, band interpolation and search for valleys (10 atoms, 12 bands, 352 irreducible k-points): 4 s on 4 vCPUs (Intel Xeon).", "Together these used 57 vCPU-minutes."]}}